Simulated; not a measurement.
{"formula": "K3PmAc2S6", "space_group": "C2/m", "property": "effective masses", "method": {"name": "r²SCAN+rVV10 without spin–orbit coupling or phonons, as the bare bands' conductivity masses, averaged over each edge's carriers at 300 K", "program": "Our DFT code and BoltzTraP2 26.3.1", "known_error": "We have no test with 4f electrons in the core, and in our tests against HSE06 with spin–orbit coupling, r²SCAN's mean masses were 8% off for the electrons of 12 semiconductors and 13% off for the holes of nine, which were mostly too light."}, "notes": ["A carrier's mass is the harmonic mean over directions.", "The distance to the next band is the least at one k-point, among the states within 0.1 eV of the edge.", "Spin–orbit coupling on its heavy atoms can change the masses markedly.", "Real 4f levels, which are left out, can lie within the gap, and then take the place of a band edge.", "Coordinates of k are in the reciprocal axes of the conventional cell.", "The remaining notes are on the crystal's structure and ground state.", "Pm is calculated as trivalent, with its 4f electrons held in the core, so their moment and levels are left out. Its PAW file is pslibrary's, regenerated with an added f projector that was set by agreement with VASP.", "The gap in r²SCAN+rVV10 is usually too narrow, but the 4f levels that are left out, above all Pr's and Tb's, can really lie inside a wide gap, and make the real one narrower still.", "The ground state's values with spin–orbit coupling are our DFT code's without it, plus the changes that VASP finds in r²SCAN, since our DFT code can't add it with our PAW files that hold 4f electrons in the core."], "structure": {"cell": {"a": 19.186, "b": 4.317, "c": 8.844, "beta": 105.03}, "sites": [["K", "2a", 0, 0, 0], ["K", "4i", 0.3337, 0, 0.6667], ["Pm", "2c", 0, 0, 0.5], ["Ac", "4i", 0.3355, 0, 0.1714], ["S", "4i", 0.1539, 0, 0.5921], ["S", "4i", 0.1732, 0, 0.0668], ["S", "4i", 0.4955, 0, 0.2816]], "relaxed_in": "r²SCAN+rVV10", "starting_structure": "a calculated one from the Alexandria database"}, "values": {"electron_mass_mₑ": 0.61, "electron_masses_by_direction_mₑ": {"along b": 0.51, "at 5° from the normal to the ab plane": 0.61, "at 5° from a": 0.76}, "electron_density_of_states_mass_mₑ": 1.1, "effective_density_of_conduction_states_at_300_K_per_cm3": 3.1e+19, "conduction_bottom_at": "zone-boundary point k = (1, 0, 0)", "distance_to_the_next_conduction_band_eV": 0.41, "hole_mass_mₑ": 2.8, "hole_masses_by_direction_mₑ": {"at 28° from [101]": 2.2, "along b": 2.6, "at 13° from [10−1]": 4.2}, "hole_density_of_states_mass_mₑ": 2.9, "effective_density_of_valence_states_at_300_K_per_cm3": 1.3e+20, "valence_top_at": "Γ", "distance_to_the_next_valence_band_eV": 0.0}, "ground_state": {"method": "r²SCAN+rVV10", "program": "our DFT code", "energy_above_hull_meV_per_atom": 10, "magnetic_order_without_4f_moments": "none"}, "run_times": {"this_property": ["Our DFT code, r²SCAN+rVV10 single point with band energies, 6 runs (12 atoms, 36 k-points): from 16 s (bands at 261 k-points) to 2.1 min (bands at 320 k-points) on 16 vCPUs, summing to 4.8 min.", "BoltzTraP2, band interpolation and Boltzmann transport (12 atoms, 9 bands, 658 irreducible k-points): 24 s on 4 vCPUs (AMD EPYC).", "Together these used 78 vCPU-minutes."]}}